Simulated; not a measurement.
{"formula": "WB2", "space_group": "P6_3/mmc", "property": "relaxed structure and ground state", "method": {"name": "PBEsol", "program": "dft", "in_general": "The crystal is relaxed with density functional theory in a plane-wave PAW code, using PBEsol, a GGA functional, with spin. DFT starts from a learned potential's guess (PET-MAD or PET-OMat) where that lies near the starting structure, and from the starting structure too where the guess goes far. A few collinear magnetic orders are tried wherever a moment survives, and the relaxation keeps the starting symmetry unless such an order lowers it. All this is at 0 K, for perfectly ordered crystals, without zero-point energy, spin–orbit coupling, a Hubbard U or long-range dispersion forces.", "caveats": ["This compound was long called W₂B₅, but is now known to be W₂B₄."]}, "structure": {"cell": {"a": 3, "c": 13.947}, "sites": [["W", "4f", "1/3", "2/3", 0.6354], ["B", "2b", 0, 0, 0.25], ["B", "2c", "1/3", "2/3", 0.25], ["B", "4f", "1/3", "2/3", 0.0233]], "relaxed_in": "PBEsol", "starting_structure": "a calculated one from the Materials Project", "before_relaxation": {"space_group": "P6_3/mmc", "cell": {"a": 3.015, "c": 13.957}, "sites": [["W", "4f", "1/3", "2/3", 0.6356], ["B", "2b", 0, 0, 0.25], ["B", "2c", "1/3", "2/3", 0.25], ["B", "4f", "1/3", "2/3", 0.0233]]}}, "values": {"volume_Å3_per_atom": 9.06, "density_g_per_cm3": 12.56, "formation_energy_eV_per_atom": -0.381, "band_gap_eV": 0.0, "magnetic_order": "none"}, "measured": ["Measured at an unlisted temperature: a = 2.983 Å and c = 13.879 Å (Arkiv foer Kemi 30, 115, 1969; COD 1510852). The relaxed volume is 1.6% larger. In the measured cell, the relaxed fractional coordinates put every atom within 0.04 Å of its measured place."], "notes_on_the_results": {"notes": ["Relaxed WB₂: space group P6_3/mmc, 12 atoms in the primitive cell, 9.06 Å³ per atom, 12.56 g/cm³", "Neighbours: W has 10 B (1 at 2.21, 3 at 2.33 and 6 at 2.36 Å) and 7 W (6 at 3.00 and 1 at 3.20 Å). B1 has 3 B at 1.73 Å and 6 W at 2.36 Å. B2 has 3 B at 1.73 Å and 6 W at 2.36 Å. B3 has 3 B at 1.85 Å and 4 W (1 at 2.21 and 3 at 2.33 Å).", "Formation energy: −0.381 eV per atom, from bcc W (space group Im-3m) and α-rhombohedral B (space group R-3m).", "Magnetism: no moments. No lower state came from starting with parallel spins.", "Band gap (PBEsol): none, so it is a metal. The density of states at the Fermi level, averaged over about 0.1 eV, is 0.26 per eV per atom."]}, "run_times": {"this_calculation": ["The learned potential PET-MAD, first guess at the structure, which DFT may not use (12 atoms): 14 s on 4 vCPUs (Intel Xeon).", "PBEsol single point, 5 runs (12 atoms): from 3 s (432 k-points, light settings) to 5 s (1,024 k-points) on 4 vCPUs (AMD EPYC), summing to 20 s.", "PBEsol relaxation (12 atoms, 432 k-points, 6 steps): 5 s on 4 vCPUs (AMD EPYC).", "PBEsol relaxation (12 atoms, 1,024 k-points, 6 steps): 6 s on 16 vCPUs (AMD EPYC).", "PBEsol single point with band energies (12 atoms, 507 k-points, bands at 174 k-points): 7 s on 4 vCPUs (AMD EPYC).", "Together these used 4.7 vCPU-minutes."]}}